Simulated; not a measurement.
{"formula": "Cs4MnAs2S8", "space_group": "P-1", "property": "relaxed structure and formation energy", "method": {"name": "r²SCAN+rVV10", "program": "dft", "known_error": "On compounds with a large volume per atom in our tests, it missed measured formation enthalpies by 0.06 eV per atom and volumes by 1.7% on average. Its competing phases and elements may have used any of our builds. Put on one zero, their energies agreed within 0.13 meV per atom in nine of ten, but about one magnetic run in fifty ended in another state."}, "notes": ["The hull is built from a list of measured and predicted phases of these elements, in the same method. Most of those were relaxed by a learned potential and then loosely by DFT, which in a few left the potential's cell as it was.", "In our tests the cohesive energies of 22 transition metals missed by 0.4 eV per atom on average, and a compound carries its elements' errors in proportion.", "A label such as Cs1 counts that element's sites, in the structure's order.", "Our list of phases has no other structure of this formula, so none was compared.", "Its gap is called direct or indirect in the zone of the magnetic cell, which is twice as large as the crystal's primitive cell and folds its bands.", "Without a U, the gap in r²SCAN+rVV10 of a compound with moments on an open d shell can be several times too narrow.", "r²SCAN+rVV10 can choose the wrong magnetic order, or give one to a crystal that really has none."], "structure": {"cell": {"a": 9.325, "b": 9.421, "c": 11.258, "alpha": 105.17, "beta": 103.27, "gamma": 92.14}, "sites": [["Cs", "2i", 0.0751, 0.4784, 0.2505], ["Cs", "2i", 0.2432, 0.0258, 0.0488], ["Cs", "2i", 0.3826, 0.3158, 0.8775], ["Cs", "2i", 0.401, 0.2596, 0.4886], ["Mn", "2i", 0.1493, 0.8637, 0.5718], ["As", "2i", 0.0461, 0.8886, 0.2741], ["As", "2i", 0.3607, 0.6929, 0.756], ["S", "2i", 0.0074, 0.2561, 0.9143], ["S", "2i", 0.0198, 0.1163, 0.273], ["S", "2i", 0.0961, 0.1649, 0.6098], ["S", "2i", 0.1963, 0.5947, 0.577], ["S", "2i", 0.2655, 0.8683, 0.3837], ["S", "2i", 0.2775, 0.6729, 0.9135], ["S", "2i", 0.3931, 0.9236, 0.7494], ["S", "2i", 0.4345, 0.4097, 0.2363]], "relaxed_in": "r²SCAN+rVV10", "before_relaxation": {"source": "a measured one from the Crystallography Open Database", "space_group": "P-1", "cell": {"a": 9.42, "b": 9.559, "c": 11.496, "alpha": 105.61, "beta": 103, "gamma": 92.42}, "sites": [["Cs", "2i", 0.0722, 0.4763, 0.2494], ["Cs", "2i", 0.241, 0.0226, 0.0451], ["Cs", "2i", 0.3855, 0.315, 0.8761], ["Cs", "2i", 0.4013, 0.2589, 0.4876], ["Mn", "2i", 0.1509, 0.8618, 0.5727], ["As", "2i", 0.047, 0.8878, 0.2744], ["As", "2i", 0.3644, 0.6912, 0.7551], ["S", "2i", 0.0068, 0.2554, 0.9115], ["S", "2i", 0.0237, 0.1128, 0.2733], ["S", "2i", 0.0961, 0.1658, 0.6143], ["S", "2i", 0.2015, 0.5917, 0.5784], ["S", "2i", 0.2646, 0.8675, 0.3816], ["S", "2i", 0.2817, 0.6712, 0.9097], ["S", "2i", 0.3975, 0.9196, 0.7519], ["S", "2i", 0.4328, 0.4092, 0.2375]]}}, "values": {"formation_energy_eV_per_atom": -0.967, "energy_above_hull_meV_per_atom": 5, "cohesive_energy_eV_per_atom": 3.45, "band_gap_eV": 1.83, "gap_is_direct": true, "least_direct_gap_eV": 1.83, "density_g_per_cm3": 3.57, "volume_Å3_per_atom": 30.8, "magnetic_order": "antiferromagnetic", "kind_of_order_is_decided_in_this_method": true, "net_moment_μB_per_formula_unit": 0.0, "dimensions_of_bonding": 3, "is_polar": false, "nearest_neighbours_Å": {"As–S": 2.13, "Mn–S": 2.59, "Cs–S": 3.34}, "neighbours": {"Cs1": "9 S at 3.43 to 3.89 Å and 1 As at 3.83 Å [1 more As at 4.29 Å]", "Cs2": "8 S at 3.34 to 3.85 Å [1 more S at 4.36 Å]", "Cs3": "7 S at 3.47 to 3.81 Å", "Cs4": "9 S at 3.51 to 4.24 Å [1 more S at 4.86 Å]", "Mn": "6 S at 2.59 to 2.84 Å [MnS₆ octahedron, angles 80 to 105°]", "As1": "4 S at 2.13 to 2.19 Å and 2 Cs at 3.83 and 3.89 Å", "As2": "4 S at 2.14 to 2.21 Å [AsS₄ tetrahedron, angles 101 to 113°]", "S1": "1 As at 2.13 Å and 5 Cs at 3.49 to 3.71 Å", "S2 and S7": "1 As at 2.17 to 2.21 Å, 1 Mn at 2.59 Å (As–S–Mn 87 to 90°) and 4 Cs at 3.51 to 3.85 Å", "S3": "1 As at 2.19 Å, 2 Mn at 2.65 and 2.84 Å and 3 Cs (1 at 3.47, 1 at 3.60 and 1 at 3.89 Å)", "S4": "1 As at 2.18 Å, 1 Mn at 2.60 Å (As–S–Mn 87°) and 4 Cs (3 at 3.45 to 3.78 and 1 at 4.24 Å)", "S5": "1 As at 2.18 Å, 1 Mn at 2.60 Å (As–S–Mn 88°) and 3 Cs (1 at 3.51, 1 at 3.64 and 1 at 3.78 Å)", "S6": "1 As at 2.14 Å and 4 Cs at 3.34 to 3.49 Å", "S8": "1 As at 2.17 Å and 6 Cs at 3.47 to 3.81 Å"}, "lowest_mixture_of_other_formulas": [{"formula": "Cs3AsS4", "space_group": "Pnma", "share_of_atoms": 0.533, "formation_energy_eV_per_atom": -1.112, "structure_is_from": "Alexandria"}, {"formula": "CsAsS2", "space_group": "P2_1/c", "share_of_atoms": 0.267, "formation_energy_eV_per_atom": -0.822, "structure_is_by_analogy": true}, {"formula": "MnS2", "space_group": "P-3m1", "share_of_atoms": 0.2, "formation_energy_eV_per_atom": -0.8, "structure_is_by_analogy": true}], "energy_above_that_mixture_meV_per_atom": 5}, "measured": ["Measured at an unlisted temperature: a = 9.420 Å, b = 9.559 Å, c = 11.496 Å, α = 105.61°, β = 103.00° and γ = 92.42° (Iyer and Kanatzidis, Inorganic Chemistry, 2004; COD 4311129). The relaxed volume is 4.3% smaller. In the measured cell, the relaxed fractional coordinates put every atom within 0.07 Å of its measured place.", "Measured: volume 32.19 Å³/atom (293 K, diffraction)."], "notes_on_the_results": {"notes": ["DFT reaches this structure both by itself and after a learned potential has taken the relaxation's first steps. No distortion of lower symmetry was looked for, except any that an order of spins or orbitals brings, so the crystal may be unstable against one.", "Through its 6 S, Mn shares edges with 1 Mn and 3 As. Through its 4 S, As1 shares edges with 2 Mn. Through its 4 S, As2 shares an edge with 1 Mn. That count leaves out Cs.", "The formation energy is relative to bcc Cs, antiferromagnetic δ-Mn (lower in r²SCAN+rVV10 than its usual form), grey As and orthorhombic S₈."]}, "run_times": {"relaxation_and_ground_state": ["The learned potential PET-OMat, first guess at the structure, which DFT may not use (30 atoms): 9 s on 4 vCPUs (AMD EPYC).", "r²SCAN+rVV10 single point, 26 runs (spin-polarised): from 13 s (60 atoms, 6 k-points, light settings) to 2.5 min (60 atoms, 24 k-points) on 16 vCPUs (AMD EPYC), summing to 13 min.", "r²SCAN+rVV10 relaxation, 2 runs (30 atoms, spin-polarised): 32 s (8 k-points, 5 steps) and 50 s (12 k-points, 7 steps) on 16 vCPUs (AMD EPYC).", "r²SCAN+rVV10 single point with band energies, 2 runs (60 atoms, 24 k-points, spin-polarised): 2.9 min (bands at 30 k-points) and 3.5 min (bands at 36 k-points) on 16 vCPUs (AMD EPYC).", "Together these used 5.6 vCPU-hours."]}}